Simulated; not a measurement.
{"formula": "Ni2Rh3Ir2", "space_group": "P-1", "property": "orbital make-up of the electronic states", "method": {"name": "r²SCAN, with Löwdin's projections of the states", "program": "our DFT code", "known_error": "In our tests on 61 crystals, our DFT code and VASP agreed within 0.05 eV on a centre and 1 point on a share nine times in ten, but another choice of orbitals often changes a share by 10 to 60% of itself, and typically moves a centre by 0.1 eV, or by 0.3 for an early metal's d and 0.7 for a metal's p."}, "notes": ["Our DFT code projects the states on free atoms' orbitals, made orthogonal by Löwdin's method, and our own script averages over energy, so counts and shares are approximate.", "A shell's centre is the mean energy of the middle 80% of its filled states, over all its element's atoms, and its marks are the means around their 10% and 90% points. Its count includes its share of the bonds, so a formally empty shell has one too.", "Energies are from the Fermi level, and states are counted down to −12 eV. A shell may have gaps between its marks, so its centre is a mean and needn't be a level. Weight in a distant band can pull a mark far out, and the centre too.", "Densities of states are of both spins, and are converged to about 5%, except beside narrow peaks and in dips. Those at the Fermi level are averaged over about 0.1 eV, so beside a steep edge they take in its tail.", "The rest of the states lies in shells that aren't named, such as most elements' outer s, or in no orbital, as between the atoms. Most metals' empty p shells aren't projected on, so their neighbours' counts and shares take in part of that weight.", "These states are calculated without spin–orbit coupling, which would split Ir 5d."], "caution": "The crystal's structure or ground state is in some doubt; see the notes after the results.", "structure": {"cell": {"a": 4.559, "b": 4.558, "c": 4.621, "alpha": 99.61, "beta": 99.8, "gamma": 99.51}, "sites": [["Ni", "2i", 0.14, 0.5727, 0.288], ["Rh", "1a", 0, 0, 0], ["Rh", "2i", 0.4247, 0.7069, 0.8535], ["Ir", "2i", 0.2844, 0.1414, 0.5686]], "relaxed_in": "r²SCAN", "starting_structure": "a calculated one from the Alexandria database"}, "values": {"filled_shells": {"Ni 3d": {"electrons_per_atom": 8.7, "centre_eV": -2.04, "lower_mark_eV": -4.2, "upper_mark_eV": -0.6}, "Rh 4d": {"electrons_per_atom": 8.2, "centre_eV": -3.25, "lower_mark_eV": -5.9, "upper_mark_eV": -0.7}, "Ir 5d": {"electrons_per_atom": 7.8, "centre_eV": -3.84, "lower_mark_eV": -6.2, "upper_mark_eV": -0.8}}, "states_at_the_fermi_level_per_eV_per_atom": 1.29, "mean_states_per_eV_per_atom_in_ranges_from_the_fermi_level": {"−1.5 to 0 eV": 1.41, "−0.3 to 0 eV": 1.21, "0 to 0.3 eV": 1.28, "0 to 1.5 eV": 0.93}, "shares_at_the_fermi_level_percent": {"Rh 4d": 40, "Ni 3d": 28, "Ir 5d": 27, "the rest": 5}, "states_at_the_fermi_level_per_eV_per_atom_of_its_element": {"Ni 3d": 1.27, "Rh 4d": 1.21, "Ir 5d": 1.21}}, "ground_state": {"method": "r²SCAN", "program": "our DFT code", "energy_above_hull_meV_per_atom": 35, "magnetic_order": "ferromagnetic", "kind_of_order_is_decided_in_this_method": false}, "notes_on_the_results": {"notes": ["Within 1.5 eV of the Fermi level the density of states, per eV and atom and averaged over about 0.1 eV, is highest (1.73) at −1.20 eV. Within 1.5 eV of the Fermi level it is lowest (0.28) at the upper end of that range.", "The remaining notes are on the crystal's structure and ground state.", "The magnetic order is undecided, since the lowest states are too close to rank with confidence. DFT often gives a metal weak moments that the real one lacks, so this one's may not be real."]}, "run_times": {"this_property": ["Our DFT code, r²SCAN single point with density of states (7 atoms, 8×8×8 k-mesh, 15×15×15 k-mesh for the density of states, spin-polarised): 2.7 min on 16 vCPUs (AMD EPYC)."]}}